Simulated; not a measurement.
{"formula": "Sr2Zn3In", "space_group": "Cm", "property": "optical response and colour of a metal", "method": {"name": "r²SCAN", "program": "dft", "known_error": "In our tests on 21 metals, its reflectance near 633 nm missed the measured one by 4 percentage points in the median, but by 19 to 28 in copper, TiN and AuAl₂, and in an earlier test by 38 in VN."}, "notes": ["The spectrum is that of independent particles, without local fields or spin–orbit coupling. The free electrons' damping isn't calculated, but taken as 0.1 eV. The transitions between bands are smeared by 0.1 eV, and their lifetimes, which would smooth peaks and dips, are left out.", "A reflectance is a flat surface's at normal incidence, and the colour is that of its mirror reflection in daylight. They and ε are means over polarisations. The film is free-standing and has that mean ε, and the sunlight is AM1.5G. The sphere is far smaller than the wavelength, and a value for a range is a mean over photon energy. The dip is the lowest clear local minimum from 390 to 750 nm, and its place is only rough.", "The lowest plasmon is taken as the first energy at which ε₁ rises through zero with an ε₂ under 2, or under 5 if that zero is sharp. The strongest peak of energy loss can lie far higher. Over 8 eV ε₁ often grazes zero, so the plasmon can be many eV wide, and another zero could have counted. Its energy hasn't been tested against measurement."], "values": {"unscreened_plasma_energy_of_free_electrons_eV": 3.48, "least_unscreened_plasma_energy_over_polarisations_eV": 2.67, "polarisation_of_plasmon_and_onset": "in the direction in which the crystal conducts best", "lowest_plasmon_eV": 10.91, "interband_onset_eV": null, "reflectance_percent": {"450 nm": 52, "550 nm": 63, "633 nm": 65, "650 nm": 65}, "permittivity_at_633_nm": {"ε1": -9.7, "ε2": 20}, "dip_in_reflectance": {"wavelength_nm": 420, "reflectance_percent": 46}, "interband_ε2": {"0.5 eV": 67, "0.75 eV": 48, "1 eV": 38, "1.25 eV": 24, "1.5 eV": 24, "2 eV": 19, "3 eV": 8.7, "5 eV": 3.6}, "plasmonic_quality_−ε1/ε2_at_633_nm": 0.48, "colour_CIELAB": {"L*": 83, "a*": -2, "b*": 10, "C*": 10}, "sunlight_absorbed_by_an_opaque_piece_percent": 38, "daylight_through_a_10_nm_film_percent": 28, "width_of_hyperbolic_range_eV": 0.0, "absorption_of_a_small_sphere_in_water_um2_per_um3": {"400 to 700 nm": 23, "700 to 1350 nm": 5.1}, "mean_interband_ε2_from_800_to_2500_nm": 39}, "structure": {"cell": {"a": 11.183, "b": 4.752, "c": 7.905, "beta": 133.81}, "sites": [["Sr", "2a", 0, 0, 0], ["Sr", "2a", 0.0867, 0, 0.5908], ["Zn", "2a", 0.3707, 0, 0.1767], ["Zn", "2a", 0.3897, 0, 0.5987], ["Zn", "2a", 0.7097, 0, 0.0221], ["In", "2a", 0.7084, 0, 0.4021]], "relaxed_in": "r²SCAN", "starting_structure": "a calculated one from the Alexandria database"}, "ground_state": {"method": "r²SCAN", "program": "dft", "energy_above_hull_meV_per_atom": 16, "magnetic_order": "none"}, "notes_on_the_results": {"notes": ["The free electrons' plasma energy is 3.48 eV (4.0 along b, 3.6 nearly perpendicular to the bc plane and 2.7 at 3° from c). The plasmon is given for light polarised in the direction in which the crystal conducts best. With the transitions between bands, the lowest plasmon lies at 10.91 eV, where that polarisation's ε₁ rises through zero and ε₂, with the free electrons' part, is 0.43.", "Up to 8 eV, the mean ε₂ of the transitions between bands has a local peak of 69 at 0.6 eV. For light polarised in the direction in which the crystal conducts best, the ε₂ of the transitions between bands is already over 1 at 0.3 eV, the lowest energy that is looked at, so no onset is given. A clear window, in which it stays under 1 just above the plasmon, is looked for only where the plasmon lies under 5 eV.", "At 633 nm, depending on the polarisation, the reflectance runs from 62 to 69%, a contrast of 7 points.", "The absorption of a small sphere of it in water has no strong, clear peak between 0.5 and 5 eV, but rises to 136 μm² per μm³ by 5 eV. The sphere's plasmon needs ε₁ near −3.5 and a small ε₂.", "From 0.82 eV to 1.73 eV, ε₁ is negative for one polarisation and positive for another, and that is the widest of several such stretches. But to count as hyperbolic it has to be larger in size than ε₂ in both, and no such range is 0.05 eV wide. Within that stretch it comes nearest at 1.40 eV, where ε is −12 + 23i along b and 7.8 + 24i at 4° from c."]}, "run_times": {"this_property": ["r²SCAN single point with independent-particle optics (6 atoms, 384 k-points, 96-point k-mesh for the optics, 89 bands, k·p interpolation between the k-points): 76 s on 4 vCPUs (AMD EPYC)."]}}